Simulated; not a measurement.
{"formula": "CoP4O12", "space_group": "P2_1", "property": "electric field gradients and quadrupole couplings", "method": {"name": "r²SCAN+U (U = 2.3 eV on Co)", "program": "dft", "known_error": "In our tests on 74 crystals, none a known magnet or with a U, 83 quadrupole couplings lay typically 10% from the measured ones, but small ones can be far off, and in four salts with nearly degenerate d orbitals Fe's Mössbauer splittings were mostly 1.6 to 3 times too large."}, "notes": ["The gradients are for atoms at rest. Vzz is the tensor's principal value of largest size. A coupling is the size of eQVzz/h, for the isotope's tabulated quadrupole moment Q (Stone, IAEA, INDC(NDS)-0833, 2021). A site's number counts its element's sites in the structure's order.", "The gradients are those of the magnetic state, whose order, uneven filling of the orbitals or slight distortion can give a site a gradient or an asymmetry that the structure's symmetry forbids. Where it makes a site's atoms differ, the largest is given. An NQR line leaves out the hyperfine field of that order, which would split it.", "The remaining notes are on the crystal's structure and ground state.", "In our tests on oxides, the gap in r²SCAN with a U missed measured ones by 0.5 eV on average, and was about as often too wide as too narrow.", "r²SCAN+U can choose the wrong magnetic order, or give one to a crystal that really has none."], "caution": "Some of these results are doubtful; see the notes after them.", "structure": {"cell": {"a": 5.217, "b": 13.117, "c": 7.211, "beta": 100.1}, "sites": [["Co", "2a", 0.0058, -0.0011, 0.0108], ["P", "2a", 0.3263, 0.5943, 0.3748], ["P", "2a", 0.3775, 0.931, 0.3934], ["P", "2a", 0.4792, 0.3649, 0.9613], ["P", "2a", 0.4855, 0.1379, 0.9678], ["O", "2a", 0.1193, 0.5269, 0.2672], ["O", "2a", 0.1222, 0.9589, 0.274], ["O", "2a", 0.2008, 0.6925, 0.4242], ["O", "2a", 0.2236, 0.3747, 0.0236], ["O", "2a", 0.2288, 0.1269, 0.0275], ["O", "2a", 0.2888, 0.5763, 0.9339], ["O", "2a", 0.299, 0.9293, 0.9432], ["O", "2a", 0.3899, 0.8681, 0.5648], ["O", "2a", 0.4176, 0.7517, 0.0123], ["O", "2a", 0.4397, 0.3815, 0.7393], ["O", "2a", 0.4506, 0.1171, 0.7444], ["O", "2a", 0.476, 0.5398, 0.5537]], "relaxed_in": "r²SCAN+U (U = 2.3 eV on Co)", "starting_structure": "a calculated one from the Alexandria database"}, "values": {"sites": {"Co": {"Vzz_1e21_V_per_m2": 18.8, "asymmetry": 0.03, "Vzz_axis": "at 37° to its shortest bond (to O)", "isotope": "59Co", "quadrupole_coupling_size_MHz": 191, "highest_NQR_line_MHz": 40.8}, "P1": {"Vzz_1e21_V_per_m2": -4.63, "asymmetry": 0.81}, "P2": {"Vzz_1e21_V_per_m2": -9.11, "asymmetry": 0.39}, "P3": {"Vzz_1e21_V_per_m2": -6.9, "asymmetry": 0.53}, "P4": {"Vzz_1e21_V_per_m2": -6.99, "asymmetry": 0.63}, "O1": {"Vzz_1e21_V_per_m2": 7.39, "asymmetry": 0.65, "isotope": "17O", "quadrupole_coupling_size_MHz": 4.57, "highest_NQR_line_MHz": 1.28}, "O2": {"Vzz_1e21_V_per_m2": 9.43, "asymmetry": 0.37, "isotope": "17O", "quadrupole_coupling_size_MHz": 5.84, "highest_NQR_line_MHz": 1.71}, "O3": {"Vzz_1e21_V_per_m2": -12.7, "asymmetry": 0.78, "isotope": "17O", "quadrupole_coupling_size_MHz": 7.88, "highest_NQR_line_MHz": 2.16}, "O4": {"Vzz_1e21_V_per_m2": 8.84, "asymmetry": 0.39, "isotope": "17O", "quadrupole_coupling_size_MHz": 5.47, "highest_NQR_line_MHz": 1.6}, "O5": {"Vzz_1e21_V_per_m2": 9.11, "asymmetry": 0.25, "isotope": "17O", "quadrupole_coupling_size_MHz": 5.64, "highest_NQR_line_MHz": 1.67}, "O6": {"Vzz_1e21_V_per_m2": 9.89, "asymmetry": 0.35, "isotope": "17O", "quadrupole_coupling_size_MHz": 6.12, "highest_NQR_line_MHz": 1.79}, "O7": {"Vzz_1e21_V_per_m2": 9.67, "asymmetry": 0.33, "isotope": "17O", "quadrupole_coupling_size_MHz": 5.99, "highest_NQR_line_MHz": 1.76}, "O8": {"Vzz_1e21_V_per_m2": -7.75, "asymmetry": 0.49, "isotope": "17O", "quadrupole_coupling_size_MHz": 4.79, "highest_NQR_line_MHz": 1.38}, "O9": {"Vzz_1e21_V_per_m2": 14.1, "asymmetry": 0.24, "isotope": "17O", "quadrupole_coupling_size_MHz": 8.73, "highest_NQR_line_MHz": 2.59}, "O10": {"Vzz_1e21_V_per_m2": 13.5, "asymmetry": 0.33, "isotope": "17O", "quadrupole_coupling_size_MHz": 8.38, "highest_NQR_line_MHz": 2.46}, "O11": {"Vzz_1e21_V_per_m2": 13.0, "asymmetry": 0.42, "isotope": "17O", "quadrupole_coupling_size_MHz": 8.05, "highest_NQR_line_MHz": 2.34}, "O12": {"Vzz_1e21_V_per_m2": 13.9, "asymmetry": 0.34, "isotope": "17O", "quadrupole_coupling_size_MHz": 8.63, "highest_NQR_line_MHz": 2.53}}}, "ground_state": {"method": "r²SCAN+U", "program": "dft", "energy_above_hull_meV_per_atom": 88, "magnetic_order": "antiferromagnetic", "kind_of_order_is_decided_in_this_method": false}, "notes_on_the_results": {"notes": ["Among the atoms of Co, Vzz lies along 2 different directions.", "By Löwdin's projections, Co's d orbitals hold 6.76 electrons, and dxy + dx²−y² − (dxz + dyz)/2 − dz² is +0.68, with z along the axis of Vzz. These counts move charge from anions to cations, so they compare only between sites with like neighbours, and to about 0.03 electron. A positive imbalance makes Vzz more positive, but uneven p orbitals, which aren't counted, often outweigh it.", "Where the asymmetry is near 1, Vzz's sign and axis say little.", "The remaining notes are on the crystal's structure and ground state.", "The electrons with a U may settle in several states, and this is the lowest that a search found in this cell."]}, "run_times": {"this_property": ["r²SCAN+U single point with electric field gradients (68 atoms, 40 k-points, spin-polarised): 2.6 min on 16 vCPUs (AMD EPYC).", "r²SCAN+U single point (68 atoms, 40 k-points, spin-polarised): 3.2 min on 16 vCPUs (AMD EPYC).", "Together these used 92 vCPU-minutes."]}}